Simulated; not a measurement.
{"formula": "Hf2Ta2Rh", "space_group": "I4/mmm", "property": "optical response and colour of a metal", "method": {"name": "r²SCAN", "program": "dft", "known_error": "In our tests on 21 metals, its reflectance near 633 nm missed the measured one by 4 percentage points in the median, but by 19 to 28 in copper, TiN and AuAl₂, and in an earlier test by 38 in VN."}, "notes": ["The spectrum is that of independent particles, without local fields or spin–orbit coupling. The free electrons' damping isn't calculated, but taken as 0.1 eV. The transitions between bands are smeared by 0.1 eV, and their lifetimes, which would smooth peaks and dips, are left out.", "A reflectance is a flat surface's at normal incidence, and the colour is that of its mirror reflection in daylight. They and ε are means over polarisations. The film is free-standing and has that mean ε, and the sunlight is AM1.5G. The sphere is far smaller than the wavelength, and a value for a range is a mean over photon energy.", "The lowest plasmon is taken as the first energy at which ε₁ rises through zero with an ε₂ under 2, or under 5 if that zero is sharp. The strongest peak of energy loss can lie far higher. Over 8 eV ε₁ often grazes zero, so the plasmon can be many eV wide, and another zero could have counted. Its energy hasn't been tested against measurement."], "structure": {"cell": {"a": 3.313, "c": 16.685}, "sites": [["Hf", "4e", 0, 0, 0.4035], ["Ta", "4e", 0, 0, 0.2043], ["Rh", "2a", 0, 0, 0]], "relaxed_in": "r²SCAN", "starting_structure": "a calculated one from the Alexandria database"}, "values": {"unscreened_plasma_energy_of_free_electrons_eV": 4.8, "least_unscreened_plasma_energy_over_polarisations_eV": 2.93, "polarisation_of_plasmon_and_onset": "across c", "lowest_plasmon_eV": 20.11, "interband_onset_eV": null, "reflectance_percent": {"450 nm": 54, "550 nm": 53, "633 nm": 56, "650 nm": 57}, "permittivity_at_633_nm": {"ε1": -2.3, "ε2": 20}, "interband_ε2": {"0.5 eV": 82, "0.75 eV": 70, "1 eV": 50, "1.25 eV": 32, "1.5 eV": 21, "2 eV": 19, "3 eV": 16, "5 eV": 11}, "plasmonic_quality_−ε1/ε2_at_633_nm": 0.12, "colour_CIELAB": {"L*": 78, "a*": 3, "b*": 0, "C*": 3}, "sunlight_absorbed_by_an_opaque_piece_percent": 37, "daylight_through_a_10_nm_film_percent": 24, "width_of_hyperbolic_range_eV": 0.0, "absorption_of_a_small_sphere_in_water_um2_per_um3": {"400 to 700 nm": 14, "700 to 1350 nm": 4.8}, "mean_interband_ε2_from_800_to_2500_nm": 49}, "ground_state": {"method": "r²SCAN", "program": "dft", "energy_above_hull_meV_per_atom": 18, "magnetic_order": "none"}, "notes_on_the_results": {"notes": ["The free electrons' plasma energy is 4.80 eV (5.5 across c and 2.9 along c). The plasmon is given for light polarised across c, where the crystal conducts best. That polarisation's ε₁ first rises through zero at 3.60 eV, but with an ε₂ of 10 that is too damped to count as a plasmon. The lowest zero that is sharp, or has little loss, is the plasmon at 20.11 eV.", "Up to 8 eV, the mean ε₂ of the transitions between bands has a local peak of 14 at 4.4 eV. For light polarised across c, the ε₂ of the transitions between bands is already over 1 at 0.3 eV, the lowest energy that is looked at, so no onset is given. A clear window, in which it stays under 1 just above the plasmon, is looked for only where the plasmon lies under 5 eV.", "At 633 nm, by axis, ε is −3.9 + 19i across c and 0.89 + 22i along c. Depending on the polarisation, it reflects 57% across c and 54% along c, a contrast of 3 points.", "The absorption of a small sphere of it in water has no strong, clear peak between 0.5 and 5 eV, but rises to 43 μm² per μm³ by 5 eV. The sphere's plasmon needs ε₁ near −3.5 and a small ε₂.", "From 1.53 eV to 3.07 eV, ε₁ is negative for one polarisation and positive for another, and that is the widest of several such stretches. But to count as hyperbolic it has to be larger in size than ε₂ in both, and no such range is 0.05 eV wide. Within that stretch it comes nearest at 2.74 eV, where ε is −2.7 + 18i across c and 3.2 + 21i along c."]}, "run_times": {"this_property": ["r²SCAN single point with independent-particle optics (5 atoms, 675 k-points, 102 bands, k·p interpolation between the k-points): 63 s on 4 vCPUs (AMD EPYC)."]}}